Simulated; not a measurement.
{"formula": "Tl2SrMgF6", "space_group": "C2/m", "property": "relaxed structure and formation energy", "method": {"name": "r²SCAN", "program": "our DFT code", "known_error": "On oxides and halides in our tests, it missed measured formation enthalpies by 0.07 eV per atom and volumes by 1% on average. Its competing phases and elements may have used any of our builds. Put on one zero, their energies agreed within 0.13 meV per atom in nine of ten, but about one magnetic run in fifty ended in another state."}, "notes": ["A learned potential took the relaxation's first steps, and DFT finished it. No distortion of lower symmetry was looked for, except any that an order of spins or orbitals brings, so the crystal may be unstable against one.", "The values with spin–orbit coupling rest on a further run, with no atom moved. All the others leave it out. In our tests on six compounds, our DFT code and VASP differed by 0.01 eV per atom on average in the coupling's effect on the formation energy.", "The hull is built from a list of measured and predicted phases of these elements, in the same method. Most of those were relaxed by a learned potential and then loosely by DFT, which in a few left the potential's cell as it was.", "Without spin–orbit coupling, which lowers free atoms of Tl, Pb, Bi and Po, the cohesive energy is too high.", "A label such as F1 counts that element's sites, in the structure's order.", "Our list of phases has no other structure of this formula, so none was compared.", "Without spin–orbit coupling, the gap in r²SCAN of a halide of Tl or Pb is typically about 10% too narrow.", "With spin–orbit coupling a gap in r²SCAN is usually too narrow, so it needn't be nearer the real one than the gap without."], "structure": {"cell": {"a": 10.551, "b": 6.051, "c": 6.279, "beta": 124.53}, "sites": [["Tl", "4i", 0.2398, 0, 0.7279], ["Sr", "2a", 0, 0, 0], ["Mg", "2d", 0, 0.5, 0.5], ["F", "4i", 0.2736, 0, 0.2324], ["F", "8j", 0.0292, 0.2646, 0.3081]], "relaxed_in": "r²SCAN", "before_relaxation": {"source": "a calculated one from the Alexandria database", "space_group": "C2/m", "cell": {"a": 10.768, "b": 6.202, "c": 6.316, "beta": 125.08}, "sites": [["Tl", "4i", 0.2442, 0, 0.7373], ["Sr", "2a", 0, 0, 0], ["Mg", "2d", 0, 0.5, 0.5], ["F", "4i", 0.2725, 0, 0.224], ["F", "8j", 0.0282, 0.2676, 0.3034]]}}, "values": {"formation_energy_eV_per_atom": -3.144, "energy_above_hull_meV_per_atom": 45, "cohesive_energy_eV_per_atom": 4.44, "band_gap_eV": 4.66, "gap_is_direct": false, "least_direct_gap_eV": 4.7, "density_g_per_cm3": 6.38, "volume_Å3_per_atom": 16.51, "magnetic_order": "none", "formation_energy_with_spin_orbit_eV_per_atom": -3.105, "band_gap_with_spin_orbit_eV": 4.43, "least_direct_gap_with_spin_orbit_eV": 4.47, "dimensions_of_bonding": 3, "is_polar": false, "nearest_neighbours_Å": {"Mg–F": 1.99, "Sr–F": 2.38, "Tl–F": 2.79}, "neighbours": {"Tl": "10 F at 2.79 to 3.33 Å [2 more F at 3.47 Å]", "Sr": "6 F (2 at 2.38 and 4 at 2.39 Å) [SrF₆ octahedron, angles 84 to 96°]", "Mg": "6 F (2 at 1.99 and 4 at 2.00 Å) [MgF₆ octahedron]", "F1": "1 Mg at 1.99 Å, 1 Sr at 2.38 Å and 4 Tl (1 at 2.98, 2 at 3.05 and 1 at 3.33 Å)", "F2": "1 Mg at 2.00 Å, 1 Sr at 2.39 Å and 3 Tl (1 at 2.79, 1 at 2.94 and 1 at 3.15 Å)"}, "shortest_distances_of_other_pairs_Å": {"Tl–Mg": 3.67, "Tl–Sr": 3.77}, "lowest_mixture_of_other_formulas": [{"formula": "Tl2MgF4", "space_group": "I4/mmm", "share_of_atoms": 0.7, "formation_energy_eV_per_atom": -2.738, "structure_is_from": "OQMD"}, {"formula": "SrF2", "space_group": "Fm-3m", "share_of_atoms": 0.3, "formation_energy_eV_per_atom": -4.24, "structure_is_from": "the Materials Project"}], "energy_above_that_mixture_meV_per_atom": 45}, "notes_on_the_results": {"notes": ["Through its 10 F, Tl shares faces with 3 Tl, 2 Sr and 3 Mg, edges with 2 Tl and 2 Sr, and corners with 8 Tl and 1 Mg. Through its 6 F, Sr shares faces with 4 Tl, edges with 4 Tl, and corners with 6 Mg. Through its 6 F, Mg shares faces with 6 Tl, and corners with 2 Tl and 6 Sr.", "The formation energy is relative to hcp Tl, fcc Sr (ferromagnetic in r²SCAN, unlike the real metal; the moments lower that metal by about 8 meV per Sr atom), hcp Mg and F₂ molecules.", "No moments survive from a start with parallel spins.", "The band gap is indirect, from the zone-boundary point k = (0.5, 0.5, −0.5) to the zone-boundary point k = (1, 0, 0). The least direct gap lies at the zone-boundary point k = (1, 0, 0). Here k is in the reciprocal axes of the conventional cell."]}, "run_times": {"relaxation_and_ground_state": ["The learned potential PET-MAD, first guess at the structure, which DFT may not use (10 atoms): 8 s on 4 vCPUs (AMD EPYC).", "Our DFT code, r²SCAN single point, 3 runs (10 atoms): from 7 s (48 k-points) to 14 s (6×6×6 k-mesh) on 4 vCPUs (Intel Xeon), summing to 33 s.", "Our DFT code, r²SCAN relaxation (10 atoms, 60 k-points, 5 steps): 15 s on 4 vCPUs (Intel Xeon).", "Our DFT code, r²SCAN single point with band energies, 3 runs (10 atoms, 60 k-points): from 10 s (bands at 17 k-points) to 19 s (bands at 116 k-points) on 4 vCPUs (Intel Xeon), summing to 44 s.", "Our DFT code, r²SCAN+SOC single point with band energies, 2 runs (10 atoms, 48 k-points): 7 s (bands at 11 k-points) and 9 s (with a search for the band edges over many further k-points) on 16 vCPUs (Intel Xeon).", "Together these used 11 vCPU-minutes."]}}